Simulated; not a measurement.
{"formula": "YSeF", "space_group": "P2_1/m", "property": "band gap", "method": {"name": "HSE06, without phonons or spin–orbit coupling, but for the values that name the coupling", "program": "dft", "known_error": "In our tests on 150 semiconductors to which it gave 1 to 4 eV, HSE06 missed the measured gap by 0.3 eV on average, and was up to about 1 eV too narrow in ionic ones."}, "notes": ["In our tests on 16 gaps under 4 eV, HSE06 with the coupling was 0.2 eV narrower than measured on average, and it can be 1 eV narrower in an ionic crystal."], "structure": {"cell": {"a": 9.982, "b": 4.086, "c": 13.033, "beta": 104.73}, "sites": [["Y", "2e", 0.0389, 0.25, 0.3799], ["Y", "2e", 0.377, 0.25, 0.8864], ["Y", "2e", 0.5443, 0.25, 0.3726], ["Y", "2e", 0.8831, 0.25, 0.8609], ["Se", "2e", 0.1602, 0.25, 0.9885], ["Se", "2e", 0.3289, 0.25, 0.4819], ["Se", "2e", 0.5868, 0.25, 0.7708], ["Se", "2e", 0.7579, 0.25, 0.2642], ["F", "2e", 0.0859, 0.25, 0.2062], ["F", "2e", 0.5503, 0.25, 0.0444], ["F", "2e", 0.9128, 0.25, 0.6935], ["F", "2e", 1.0189, 0.25, 0.5501]], "relaxed_in": "r²SCAN", "starting_structure": "a calculated one from the Materials Project"}, "values": {"band_gap_eV": 3.05, "gap_type": "direct", "valence_top_at": "Γ", "conduction_bottom_at": "Γ", "least_direct_gap_eV": 3.05, "band_gap_with_spin_orbit_eV": 2.99}, "ground_state": {"method": "r²SCAN", "program": "dft", "energy_above_hull_meV_per_atom": 12, "band_gap_eV": 2.57, "magnetic_order": "none"}, "notes_on_the_results": {"notes": ["The gap with spin–orbit coupling is HSE06's, less the 0.06 eV that the coupling takes from the gap in r²SCAN on this structure."]}, "run_times": {"this_property": ["HSE06 single point with band energies (24 atoms, 18 k-points, bands at 2 k-points): 42 s on 16 vCPUs (AMD EPYC).", "r²SCAN+SOC single point with band energies (24 atoms, 18 k-points, with a search for the band edges over many further k-points): 36 s on 16 vCPUs (AMD EPYC).", "Together these used 21 vCPU-minutes.", "Of these, the runs added for a study of the band edges with spin–orbit coupling (methods run: r²SCAN+SOC) used 9.6 vCPU-minutes.", "A calculation may also rest on runs that weren't added for it."]}}